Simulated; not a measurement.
{"formula": "Sn2Mo15S19", "space_group": "P6_3/m", "property": "relaxed structure and formation energy", "method": {"name": "r²SCAN", "program": "dft", "known_error": "On compounds other than oxides and halides in our tests, it missed measured formation enthalpies by 0.06 eV per atom and volumes by 1.6% on average. Its competing phases and elements may have used any of our builds. Put on one zero, their energies agreed within 0.13 meV per atom in nine of ten, but about one magnetic run in fifty ended in another state."}, "notes": ["A learned potential took the relaxation's first steps, and DFT finished it. No distortion of lower symmetry was looked for, except any that an order of spins or orbitals brings, so the crystal may be unstable against one.", "The values with spin–orbit coupling rest on a further run, with no atom moved and the spins started along c. All the others leave it out.", "The hull is built from a list of measured and predicted phases of these elements, in the same method. Most of those were relaxed by a learned potential and then loosely by DFT, which in a few left the potential's cell as it was.", "In our tests the cohesive energies of 22 transition metals missed by 0.4 eV per atom on average, and a compound carries its elements' errors in proportion.", "The states at the Fermi level are averaged over about 0.1 eV.", "A label such as Mo1 counts that element's sites, in the structure's order.", "The formation energy is relative to grey Sn, bcc Mo and orthorhombic S₈.", "Our list of phases has no other structure of this formula, so none was compared."], "caution": "Some of these results are doubtful; see the notes after them.", "values": {"formation_energy_eV_per_atom": -0.727, "energy_above_hull_meV_per_atom": 46, "cohesive_energy_eV_per_atom": 4.81, "band_gap_eV": 0.0, "states_at_fermi_level_per_eV_per_atom": 0.43, "unenhanced_sommerfeld_coefficient_mJ_per_K2_per_mol_of_atoms": 1.01, "density_g_per_cm3": 5.3, "volume_Å3_per_atom": 19.91, "magnetic_order": "ferromagnetic", "kind_of_order_is_decided_in_this_method": false, "net_moment_μB_per_formula_unit": 1.62, "formation_energy_with_spin_orbit_eV_per_atom": -0.725, "band_gap_with_spin_orbit_eV": 0.0, "states_at_fermi_level_with_spin_orbit_per_eV_per_atom": 0.42, "dimensions_of_bonding": 3, "is_polar": false, "nearest_neighbours_Å": {"Mo–S": 2.4, "Sn–S": 2.59}, "neighbours": {"Sn": "7 S (1 at 2.59, 3 at 3.10 and 3 at 3.15 Å)", "Mo1": "4 S (2 at 2.43, 1 at 2.46 and 1 at 2.47 Å) and 6 Mo (2 at 2.69 and 4 at 2.71 Å)", "Mo2": "5 S at 2.41 to 2.53 Å and 5 Mo (2 at 2.64, 2 at 2.73 and 1 at 3.24 Å)", "Mo3": "5 S at 2.40 to 2.57 Å and 5 Mo (4 at 2.65 to 2.71 and 1 at 3.24 Å)", "S1": "3 Mo at 2.41 Å", "S2": "3 Mo at 2.40 Å and 1 Sn at 2.59 Å", "S3": "4 Mo (1 at 2.46, 1 at 2.47 and 2 at 2.57 Å)", "S4 and S5": "4 Mo at 2.43 to 2.54 Å and 1 Sn at 3.10 to 3.15 Å"}, "lowest_mixture_of_other_formulas": [{"formula": "MoS2", "space_group": "P6_3/mmc", "share_of_atoms": 0.792, "formation_energy_eV_per_atom": -0.977, "structure_is_from": "the Materials Project"}, {"formula": "Mo", "share_of_atoms": 0.153}, {"formula": "Sn", "share_of_atoms": 0.056}], "energy_above_that_mixture_meV_per_atom": 46}, "structure": {"cell": {"a": 9.333, "c": 18.998}, "sites": [["Sn", "4f", "1/3", "2/3", 0.1002], ["Mo", "6h", 0.5066, 0.1595, 0.25], ["Mo", "12i", 0.0177, 0.8462, 0.5596], ["Mo", "12i", 0.1776, 0.4957, 0.6335], ["S", "4e", 0, 0, 0.1576], ["S", "4f", "1/3", "2/3", 0.5359], ["S", "6h", 0.3499, 0.3072, 0.25], ["S", "12i", 0.0089, 0.629, 0.6419], ["S", "12i", 0.039, 0.7165, 0.0508]], "relaxed_in": "r²SCAN", "before_relaxation": {"source": "a calculated one from the Materials Project", "space_group": "P6_3/m", "cell": {"a": 9.419, "c": 18.962}, "sites": [["Sn", "4f", "1/3", "2/3", 0.1035], ["Mo", "6h", 0.5073, 0.1577, 0.25], ["Mo", "12i", 0.0185, 0.8461, 0.5601], ["Mo", "12i", 0.1772, 0.4937, 0.6322], ["S", "4e", 0, 0, 0.1582], ["S", "4f", "1/3", "2/3", 0.5345], ["S", "6h", 0.3504, 0.3022, 0.25], ["S", "12i", 0.0096, 0.6256, 0.6409], ["S", "12i", 0.0382, 0.7189, 0.0513]]}}, "notes_on_the_results": {"notes": ["Through its 7 S, Sn shares edges with 6 Mo, and corners with 15 Mo. Through its 4 S, Mo1 shares edges with 4 Mo, and corners with 2 Sn and 4 Mo (Mo–S–Mo 67 to 131°). Through their 5 S, Mo2 and Mo3 each share edges with 1 Sn and 5 Mo, and corners with 2 Sn and 4 Mo (Mo–S–Mo 119 to 133°).", "The relaxed crystal is itself among the listed phases, one from the Materials Project, and the Materials Project or the COD lists a sample in its space group.", "The magnetic order is undecided, since the lowest states are too close to rank with confidence. DFT often gives a metal weak moments that the real one lacks, so this one's may not be real.", "Its Fermi level lies about 0.3 eV below a gap of about 0.5 eV, with 8 holes between them for every 72 atoms."]}, "run_times": {"relaxation_and_ground_state": ["The learned potential PET-MAD, first guess at the structure, which DFT may not use (72 atoms): 15 s on 4 vCPUs (AMD EPYC).", "r²SCAN single point, 12 runs: from 19 s (72 atoms, 32 k-points, light settings) to 6.7 min (72 atoms, 32 k-points, spin-polarised, light settings) on 16 vCPUs (AMD EPYC), summing to 25 min.", "r²SCAN relaxation, 2 runs (72 atoms, 32 k-points): 42 s (6 steps) and 2.4 min (spin-polarised, 7 steps) on 16 vCPUs (AMD EPYC).", "r²SCAN single point with band energies, 2 runs (72 atoms, 81 k-points, spin-polarised): 2.5 min (bands at 18 k-points) and 3.0 min (bands at 48 k-points) on 16 vCPUs (AMD EPYC).", "r²SCAN single point with density of states (72 atoms, 32 k-points, 256-point k-mesh for the density of states, spin-polarised): 2.1 min on 16 vCPUs (AMD EPYC).", "r²SCAN+SOC single point with density of states (72 atoms, 32 k-points, 256-point k-mesh for the density of states): 10 min on 16 vCPUs (AMD EPYC).", "Together these used 12 vCPU-hours."]}}